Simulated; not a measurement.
{"formula": "P4O10", "space_group": "R3c", "property": "relaxed structure and ground state", "method": {"name": "r²SCAN", "program": "VASP 6.6.1", "in_general": "The crystal is relaxed with density functional theory in VASP, a plane-wave PAW code, using r²SCAN, a meta-GGA functional, with spin. DFT starts from a learned potential's guess (PET-MAD or PET-OMat) where that lies near the starting structure, and from the starting structure too where the guess goes far. A few collinear magnetic orders are tried wherever a moment survives, and the relaxation keeps the starting symmetry unless such an order lowers it. All this is at 0 K, for perfectly ordered crystals, without zero-point energy, spin–orbit coupling, a Hubbard U or long-range dispersion forces. VASP gives the energies, forces and stresses, and our own optimiser moves the atoms and the cell, with the stress corrected for the finite cutoff."}, "notes": ["Its formula, as written here, counts as 2 formula units."], "structure": {"cell": {"a": 10.61, "c": 13.567}, "sites": [["P", "6a", 0, 0, 0], ["P", "18b", 0.0329, 0.1664, 0.169], ["O", "6a", 0, 0, 0.3941], ["O", "18b", 0.0306, 0.1483, 0.0517], ["O", "18b", 0.0602, 0.3057, 0.2041], ["O", "18b", 0.1479, 0.0293, 0.7016]], "relaxed_in": "r²SCAN", "starting_structure": "a measured one from the Crystallography Open Database", "before_relaxation": {"space_group": "R3c", "cell": {"a": 10.229, "c": 13.526}, "sites": [["P", "6a", 0, 0, 0], ["P", "18b", 0.0152, 0.1641, 0.1688], ["O", "6a", 0, 0, 0.3883], ["O", "18b", 0.0169, 0.1468, 0.0515], ["O", "18b", 0.0275, 0.2974, 0.207], ["O", "18b", 0.1417, 0.0169, 0.7004]]}}, "values": {"volume_Å3_per_atom": 15.74, "density_g_per_cm3": 2.14, "formation_energy_eV_per_atom": -2.075, "cohesive_energy_eV_per_atom": 5.05, "band_gap_eV": 6.57, "least_direct_gap_eV": 6.57, "magnetic_order": "none"}, "measured": ["Measured at an unlisted temperature: a = 10.229 Å and c = 13.526 Å (Cruickshank, Acta Crystallographica 17, 677, 1964; COD 2310555). The relaxed volume is 7.9% larger. In the measured cell, the relaxed fractional coordinates put the farthest atom 0.30 Å from its measured place."], "notes_on_the_results": {"notes": ["Relaxed P₄O₁₀ (its formula unit is taken as P₂O₅): space group R3c, 28 atoms in the primitive cell, 15.74 Å³ per atom, 2.14 g/cm³", "Neighbours: P1 has 4 O (1 at 1.44 and 3 at 1.60 Å). P2 has 4 O (1 at 1.44 and 3 at 1.60 Å). O1 has 1 P at 1.44 Å. O2 has 2 P at 1.60 Å (123° apart). O3 has 1 P at 1.44 Å. O4 has 2 P at 1.60 Å (122° apart).", "The strongest bonds, judged by their lengths, form separate P₄O₁₀ groups, and the shortest contact between those is O–O at 2.96 Å.", "DFT ends in this structure both from the starting structure and from a learned potential's guess.", "Formation energy: −2.075 eV per atom, from black P (space group Cmce; measured enthalpies usually start from red P or else from white P, which lies higher) and O₂ molecules.", "Cohesive energy: 5.05 eV per atom, from free atoms. The elements' own are P 3.40, O 2.81.", "Magnetism: no moments survive from a start with parallel spins.", "Band gap (r²SCAN): 6.57 eV, direct, at Γ."]}, "run_times": {"this_calculation": ["VASP, r²SCAN single point, 2 runs (28 atoms, 3×3×3 k-mesh, spin-polarised, light settings): 6.2 to 6.8 min each on 4 vCPUs (Intel Xeon).", "The learned potential PET-OMat, finite-difference Hessian to precondition DFT's relaxation, 4 runs (28 atoms): 9 to 11 s each on 4 vCPUs (Intel Xeon), summing to 38 s.", "VASP, r²SCAN relaxation, 4 runs (28 atoms): from 6.2 min (54 k-points, 3 steps) to 90 min (3×3×3 k-mesh, 10 steps) on 16 vCPUs, summing to 2.0 h.", "VASP, r²SCAN single point with band energies (28 atoms, 3×3×3 k-mesh, bands at 32 k-points): 5.4 min on 16 vCPUs (AMD EPYC).", "Together these used 34 vCPU-hours."]}}